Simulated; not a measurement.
{"formula": "Ag8TiS6", "space_group": "Pna2_1", "property": "electric field gradients and quadrupole couplings", "method": {"name": "r²SCAN", "program": "dft", "known_error": "In our tests on 74 crystals, 83 quadrupole couplings of various elements lay typically 10% from the measured ones, and within 25% four times in five, though small ones can be far off."}, "notes": ["The gradients are for atoms at rest. Vzz is the tensor's principal value of largest size. A coupling is the size of eQVzz/h, for the isotope's tabulated quadrupole moment Q (Stone, IAEA, INDC(NDS)-0833, 2021). A site's number counts its element's sites in the structure's order.", "The remaining notes are on the crystal's structure and ground state.", "r²SCAN puts Cu's and Ag's filled d levels too high, so such a compound's gap is typically 0.6 to 1.1 eV too narrow, and can close."], "caution": "Some of these results are doubtful; see the notes after them.", "values": {"sites": {"Ag1": {"Vzz_1e21_V_per_m2": 12.1, "asymmetry": 0.74}, "Ag2": {"Vzz_1e21_V_per_m2": -3.75, "asymmetry": 0.23}, "Ag3": {"Vzz_1e21_V_per_m2": -10.8, "asymmetry": 0.6}, "Ag4": {"Vzz_1e21_V_per_m2": -10.4, "asymmetry": 0.84}, "Ag5": {"Vzz_1e21_V_per_m2": 10.8, "asymmetry": 0.4}, "Ag6": {"Vzz_1e21_V_per_m2": 8.35, "asymmetry": 0.78}, "Ag7": {"Vzz_1e21_V_per_m2": 4.89, "asymmetry": 0.85}, "Ag8": {"Vzz_1e21_V_per_m2": 8.65, "asymmetry": 0.98}, "Ti": {"Vzz_1e21_V_per_m2": 1.95, "asymmetry": 0.45, "Vzz_axis": "at 42° to its shortest bond (to S)", "isotope": "49Ti", "quadrupole_coupling_size_MHz": 11.7, "highest_NQR_line_MHz": 2.45}, "S1": {"Vzz_1e21_V_per_m2": -4.33, "asymmetry": 0.38, "isotope": "33S", "quadrupole_coupling_size_MHz": 7.27, "highest_NQR_line_MHz": 3.72}, "S2": {"Vzz_1e21_V_per_m2": -5.61, "asymmetry": 0.44, "isotope": "33S", "quadrupole_coupling_size_MHz": 9.42, "highest_NQR_line_MHz": 4.86}, "S3": {"Vzz_1e21_V_per_m2": -2.55, "asymmetry": 0.84, "isotope": "33S", "quadrupole_coupling_size_MHz": 4.27, "highest_NQR_line_MHz": 2.38}, "S4": {"Vzz_1e21_V_per_m2": -2.09, "asymmetry": 0.74, "isotope": "33S", "quadrupole_coupling_size_MHz": 3.5, "highest_NQR_line_MHz": 1.9}, "S5": {"Vzz_1e21_V_per_m2": -4.76, "asymmetry": 0.95, "isotope": "33S", "quadrupole_coupling_size_MHz": 7.98, "highest_NQR_line_MHz": 4.55}, "S6": {"Vzz_1e21_V_per_m2": -5.84, "asymmetry": 0.59, "isotope": "33S", "quadrupole_coupling_size_MHz": 9.8, "highest_NQR_line_MHz": 5.18}}}, "structure": {"cell": {"a": 15.195, "b": 7.483, "c": 10.641}, "sites": [["Ag", "4a", 0.0153, 0.0061, 0], ["Ag", "4a", 0.0464, 0.2232, 0.2279], ["Ag", "4a", 0.0847, 0.6079, 0.5602], ["Ag", "4a", 0.0895, 0.5673, 0.9076], ["Ag", "4a", 0.1268, 0.2295, 0.7587], ["Ag", "4a", 0.2281, 1.0107, 0.9452], ["Ag", "4a", 0.2282, 0.8816, 0.5591], ["Ag", "4a", 0.2377, 0.5537, 0.7284], ["Ti", "4a", 0.1251, 0.7412, 0.2327], ["S", "4a", 0.0024, 0.7176, 0.1099], ["S", "4a", 0.1272, -0.0155, 0.3631], ["S", "4a", 0.1241, 0.8027, 0.7478], ["S", "4a", 0.1192, 0.2623, -0.0038], ["S", "4a", 0.121, 0.4856, 0.347], ["S", "4a", 0.2448, 0.7399, 0.1023]], "relaxed_in": "r²SCAN", "starting_structure": "a measured one from the Crystallography Open Database"}, "ground_state": {"method": "r²SCAN", "program": "dft", "energy_above_hull_meV_per_atom": 4, "magnetic_order": "none"}, "notes_on_the_results": {"notes": ["Where the asymmetry is near 1, Vzz's sign and axis say little.", "The remaining notes are on the crystal's structure and ground state.", "The crystal's relaxation moved far from the starting structure."]}, "run_times": {"this_property": ["r²SCAN single point with electric field gradients (60 atoms, 36 k-points): 97 s on 16 vCPUs (AMD EPYC)."]}}